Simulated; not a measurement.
{"formula": "MoSe2", "space_group": "P6_3/mmc", "property": "a dopant's or impurity's charge states, levels and formation energy", "of": {"defect": "B on Mo's site"}, "series": ["Guests on Mo's site in MoSe2 (P6_3/mmc)", "B on Mo's site in different crystals"], "results": {"r²SCAN+rVV10": {"method": {"name": "r²SCAN+rVV10 supercell at one k-point, searched from several starting structures in PBEsol, corrected for its size, and set against HSE06's band edges", "program": "VASP 6.6.1 for the supercells and the alignment of the band edges, and our DFT code for the host's permittivities, gap in HSE06 and competing phases, with our own scripts for the search, the relaxations and the size correction", "known_error": "As it's run here, 23 levels of single acceptors were 0.20 eV from measured ones on average, or 48% of their mean depth, and mostly too deep. It gave no value for 1 more, which may be the harder ones. The tests of the method as it's run here weren't blind: the calculation, and our rules for which values count, were refined after results on those cases had been seen, though nothing was fitted to them. With earlier builds and no larger supercell, a blind test missed our pass mark on 15 acceptors, whose depths were 0.20 eV from measured ones on average (75% of the mean depth), and mostly too large. Formation energies were checked only for 8 interstitial 3d metals in Si, and were 0.43 eV (16%) from measured ones on average, and mostly too low.", "formation_energies": "They are VASP's, all raised by 0.03 eV, which is our DFT code's difference from it on single points at a charge of −1, each with its own elements. That is because VASP's PAW files here are lighter."}, "values": {"host_band_gap_in_HSE06_eV": 1.39, "stable_charges": [1, 0, -1, -2], "transition_levels": [{"charges": "+1/0", "above_valence_band_eV": 0.1, "below_conduction_band_eV": 1.29}, {"charges": "0/-1", "above_valence_band_eV": 0.54, "below_conduction_band_eV": 0.85}, {"charges": "-1/-2", "above_valence_band_eV": 0.99, "below_conduction_band_eV": 0.4}], "formation_energy_with_fermi_level_at_valence_band_top_eV": {"+1": 3.09, "0": 3.19, "-1": 3.74, "-2": 4.73, "-3": 6.17}, "formation_energy_with_fermi_level_in_mid_gap_eV": 3.04, "growth_for_these_energies": {"favours_the_defect": "most", "chemical_potentials_from_elements_at_0_K_eV": {"B": -0.44, "Mo": -2.2}, "in_equilibrium_with": ["solid BSe₂ from the Materials Project"]}, "unpaired_electrons": {"+1": 0, "0": null, "-1": null, "-2": 1}, "capture_of_a_carrier": {"charge_before": 0, "captures": "electron", "zero_phonon_line_eV": 0.85, "relaxation_energy_eV": 0.04, "mean_phonon_energy_meV": null, "huang_rhys_factor": null, "classical_barrier_to_nonradiative_capture_eV": null, "emission_peak_if_radiative_eV": 0.81, "emission_width_at_300_K_eV": 0.11}}, "bader_charges": {"method": "Bader's partition of r²SCAN+rVV10's density in our DFT code, on VASP's structures and spins, in units of e. They are usually much smaller than formal charges.", "by_the_cell's_charge": {"+1": {"guest": 0.75, "atom_that_it_replaces": 1.07, "nearest_neighbours": [{"element": "Se", "count": 4, "mean_charge": -0.49, "in_the_perfect_crystal": -0.53}]}, "0": {"guest": 0.78, "atom_that_it_replaces": 1.07, "nearest_neighbours": [{"element": "Se", "count": 4, "mean_charge": -0.52, "in_the_perfect_crystal": -0.53}]}, "−1": {"guest": 0.81, "atom_that_it_replaces": 1.07, "nearest_neighbours": [{"element": "Se", "count": 4, "mean_charge": -0.56, "in_the_perfect_crystal": -0.53}]}, "−2": {"guest": 0.79, "atom_that_it_replaces": 1.07, "nearest_neighbours": [{"element": "Se", "count": 4, "mean_charge": -0.58, "in_the_perfect_crystal": -0.53}]}}}, "second_code": {"method": "Our DFT code repeated the stable states in r²SCAN+rVV10 as single points on VASP's structures and spins, with its own PAW files and its own energies of the elements. It then searched each for a lower electronic state, with the spin free and the atoms held. The structures, the band edges, any change in a larger supercell and any hydrogen-like estimate are taken from the first calculation, so those aren't checked.", "levels_above_valence_band": {"(+1/0)": {"VASP_eV": 0.1, "dft_eV": 0.1, "difference_as_percent_of_the_gap": 0.2}, "(0/−1)": {"VASP_eV": 0.54, "dft_eV": 0.55, "difference_as_percent_of_the_gap": 0.4}, "(−1/−2)": {"VASP_eV": 0.99, "dft_eV": 0.99, "difference_as_percent_of_the_gap": -0.1}}, "formation_energy_from_the_elements_in_mid_gap": {"VASP_eV": 4.77, "dft_eV": 4.8, "difference_as_percent": 0.6}, "search_by_charge": {"+1": "It found no state more than 0.05 eV lower.", "0": "It found no state more than 0.05 eV lower.", "−1": "It found no state more than 0.05 eV lower.", "−2": "It found no state more than 0.05 eV lower."}}, "g0w0": {"method": "Our DFT code ran G₀W₀ from r²SCAN, without spin–orbit coupling, on the host's own cell, with a k-mesh of 5×5×2, and on the defect's closed shells, with the supercell's 54 sites and one k-point. A closed shell's quasiparticle gives the level with the atoms held, and our own code corrects that for the cell's size, taking its charge as a point. It also adds the change that treating the layers as dielectric slabs makes to r²SCAN+rVV10's level in that cell. VASP's energy of the relaxation that follows is added where an electron leaves, and subtracted where one arrives. A level that takes several electrons at once is the mean of its steps. These levels weren't converged in the cell's size or checked against measurements, and a d or f level can depend strongly on the functional from which G₀W₀ starts.", "host's_gap_eV": 1.3, "levels": {"(0/−1)": {"r²SCAN+rVV10's_level_as_percent_of_HSE06's_gap": 39, "G₀W₀'s_level_above_its_valence_band_eV": 0.52, "as_percent_of_its_gap": 40, "steps": [{"from_charge": -1, "to_charge": 0, "G₀W₀'s_level_with_the_atoms_held_eV": 0.48, "r²SCAN+rVV10's_relaxation_energy_eV": 0.05}]}, "(−1/−2)": {"r²SCAN+rVV10's_level_as_percent_of_HSE06's_gap": 71, "G₀W₀'s_level_above_its_valence_band_eV": 1.0, "as_percent_of_its_gap": 77, "steps": [{"from_charge": -1, "to_charge": -2, "G₀W₀'s_level_with_the_atoms_held_eV": 1.09, "r²SCAN+rVV10's_relaxation_energy_eV": 0.09}]}}}}, "HSE06": {"method": {"name": "HSE06 supercell at one k-point, with the atoms relaxed from where r²SCAN+rVV10 left them after a search in PBEsol, and also from where the other hybrid did, and corrected for its size", "program": "Our DFT code, after the semilocal runs in VASP 6.6.1, with our own scripts for the search, the relaxations and the size correction", "known_error": "As it's run here, 22 levels of single acceptors were 0.12 eV from measured ones on average, or 29% of their mean depth. It gave no value for 2 more, which may be the harder ones. The tests of the method as it's run here weren't blind: the calculation, and our rules for which values count, were refined after results on those cases had been seen, though nothing was fitted to them."}, "values": {"host_band_gap_eV": 1.41, "stable_charges": [1, 0, -1, -2, -3], "transition_levels": [{"charges": "+1/0", "above_valence_band_eV": 0.08, "below_conduction_band_eV": 1.33}, {"charges": "0/-1", "above_valence_band_eV": 0.44, "below_conduction_band_eV": 0.98}, {"charges": "-1/-2", "above_valence_band_eV": 0.88, "below_conduction_band_eV": 0.53}, {"charges": "-2/-3", "above_valence_band_eV": 1.4, "below_conduction_band_eV": 0.02}], "capture_of_a_carrier": {"charge_before": 0, "captures": "electron", "zero_phonon_line_eV": 0.98, "relaxation_energy_eV": 0.05, "mean_phonon_energy_meV": null, "huang_rhys_factor": null, "classical_barrier_to_nonradiative_capture_eV": null, "emission_peak_if_radiative_eV": 0.92, "emission_width_at_300_K_eV": 0.12}}}, "DD-RSH-CAM": {"method": {"name": "DD-RSH-CAM supercell at one k-point, with the atoms relaxed from where r²SCAN+rVV10 left them after a search in PBEsol, and also from where the other hybrid did, and corrected for its size", "program": "Our DFT code, after the semilocal runs in VASP 6.6.1, with our own scripts for the search, the relaxations and the size correction", "known_error": "As it's run here, 20 levels of single acceptors were 0.53 eV from measured ones on average, or 122% of their mean depth, and mostly too deep. We count that as a miss. It gave no value for 4 more, which may be the harder ones. The tests of the method as it's run here weren't blind: the calculation, and our rules for which values count, were refined after results on those cases had been seen, though nothing was fitted to them."}, "values": {"host_band_gap_eV": 1.38, "stable_charges": [1, 0, -1, -2, -3], "transition_levels": [{"charges": "+1/0", "above_valence_band_eV": 0.09, "below_conduction_band_eV": 1.3}, {"charges": "0/-1", "above_valence_band_eV": 0.43, "below_conduction_band_eV": 0.95}, {"charges": "-1/-2", "above_valence_band_eV": 0.89, "below_conduction_band_eV": 0.49}, {"charges": "-2/-3", "above_valence_band_eV": 1.36, "below_conduction_band_eV": 0.02}], "capture_of_a_carrier": {"charge_before": 0, "captures": "electron", "zero_phonon_line_eV": 0.95, "relaxation_energy_eV": 0.03, "mean_phonon_energy_meV": null, "huang_rhys_factor": null, "classical_barrier_to_nonradiative_capture_eV": null, "emission_peak_if_radiative_eV": 0.92, "emission_width_at_300_K_eV": 0.09}}}}, "agreement": "The functionals r²SCAN+rVV10, HSE06 and DD-RSH-CAM agree that this defect can turn positive (a donor level) or negative (an acceptor level), but not on its charges: in r²SCAN+rVV10 it is stable at a charge of +1, 0, −1 and −2; in HSE06 and DD-RSH-CAM at +1, 0, −1, −2 and −3. A level counts here however deep it is, and needn't dope the crystal. Of the levels that can be compared, (−1/−2) differs most: r²SCAN+rVV10, HSE06 and DD-RSH-CAM put it 71%, 62% and 64% of the way up their gaps, and differ by 9% of the gap. These results aren't independent: the hybrids start from r²SCAN+rVV10's structures and spins, or from each other's, and try no other charge, and r²SCAN+rVV10 takes HSE06's band edges.", "formation_energy_from_the_elements_in_mid_gap": {"about": "The guest comes from its element at 0 K, and any atom that it replaces returns to its own, so no compound limits their chemical potentials. The Fermi level is in the middle of HSE06's gap, and each method has its own lowest charge there. The elements have r²SCAN's structures and magnetic orders in each method, but for weak moments and moves worth under 0.05 eV, and any change that r²SCAN found in a larger supercell is added in each. Unless it's noted otherwise, the r²SCAN and rev-vdW-DF2 values are VASP's, shifted by our DFT code's difference from it on single points in r²SCAN. The HSE06 value comes from the same code and supercells as its levels, with no dispersion forces. The rev-vdW-DF2 value comes from single points in VASP on r²SCAN's structures and spins, at each charge within 0.5 eV of the lowest in r²SCAN. HSE06's and rev-vdW-DF2's formation energies haven't been checked against measurements. HSE06's value rests on elemental Mo, and a hybrid is poorly suited to a metal with partly filled d bands.", "r²SCAN+rVV10": {"program": "VASP, shifted towards our DFT code", "charge": -1, "energy_eV": 4.8}, "HSE06": {"program": "our DFT code", "charge": -1, "energy_eV": 4.83, "by_charge_with_fermi_level_at_valence_band_top_eV": {"+1": 5.02, "0": 5.11, "−1": 5.54, "−2": 6.42, "−3": 7.82}}, "rev-vdW-DF2": {"program": "VASP, shifted towards our DFT code", "charge": -1, "energy_eV": 4.62}, "agreement": {"on_the_sign": "they agree", "spread_eV": 0.21, "spread_as_percent_of_the_mean_size": 4}}, "explaining_quantities": {"about": "These are for the first supercell, and the charges that came out stable, except those whose energy is only an estimate. Each functional relaxes from the last one's structure, and stops once it's predicted to gain under 8 meV more (16 in r²SCAN, after its first step), so distances may be a few hundredths of an Å off its own minimum, or still the last one's. One k-point can split bonds that should be equal, by as much as 6% for a soft centre in a narrow gap, and so a splitting of that size doesn't show a real distortion. A guest's move off its site may be false too. Orbitals are Kohn–Sham ones at the supercell's one k-point, which misses the band edges, and count from that functional's own valence-band top with no correction for the cell's charge, so they aren't transition levels. The nearest atoms needn't all be bonded.", "host_band_edges_on_r²SCAN+rVV10's_structure_with_the_mean_potentials_aligned": {"r²SCAN+rVV10": {"valence_band_top_eV": 0.0, "conduction_band_bottom_eV": 0.98}, "HSE06": {"valence_band_top_eV": -0.24, "conduction_band_bottom_eV": 1.15}}, "host_static_permittivity_in_r²SCAN_principal_values": [6.8, 16.4, 16.4], "r²SCAN+rVV10": {"moments_and_shares": "within VASP's atomic spheres", "nearest_atoms_of_the_replaced_atom_Å": {"Se": [2.52, 2.52, 2.53, 2.53, 2.53, 2.53]}, "by_charge": {"+1": {"no_atom_moved_in_this_functional": true, "nearest_atoms_Å": {"Se": [2.04, 2.07, 2.08, 2.11], "Mo": [3.19, 3.2]}, "guest_off_its_site_Å": 0.92, "largest_move_of_a_host_atom_Å": 0.93, "the_cell's_moment_μB": 0, "highest_filled_orbital": {"eV": -0.3, "percent_on_the_guest": 0}, "lowest_empty_orbital": {"eV": -0.12, "percent_on_the_guest": 1}}, "0": {"is_settled": false, "no_atom_moved_in_this_functional": true, "nearest_atoms_Å": {"Se": [2.04, 2.07, 2.07, 2.09], "Mo": [3.19, 3.2]}, "guest_off_its_site_Å": 0.92, "largest_move_of_a_host_atom_Å": 0.98, "the_cell's_moment_μB": 1, "moment_on_the_guest_μB": 0.01, "highest_filled_orbital": {"eV": -0.09, "percent_on_the_guest": 1}, "lowest_empty_orbital": {"eV": 0.25, "percent_on_the_guest": 1}}, "-1": {"is_settled": false, "no_atom_moved_in_this_functional": true, "nearest_atoms_Å": {"Se": [2.04, 2.06, 2.06, 2.07], "Mo": [3.21, 3.22]}, "guest_off_its_site_Å": 0.92, "largest_move_of_a_host_atom_Å": 1.03, "the_cell's_moment_μB": 0, "highest_filled_orbital": {"eV": 0.34, "percent_on_the_guest": 1}, "lowest_empty_orbital": {"eV": 0.71, "percent_on_the_guest": 0}}, "-2": {"no_atom_moved_in_this_functional": true, "nearest_atoms_Å": {"Se": [2.03, 2.07, 2.07, 2.09], "Mo": [3.18, 3.18]}, "guest_off_its_site_Å": 0.87, "largest_move_of_a_host_atom_Å": 0.91, "the_cell's_moment_μB": 1, "moment_on_the_guest_μB": 0.0, "highest_filled_orbital": {"eV": 0.66, "percent_on_the_guest": 0}, "lowest_empty_orbital": {"eV": 1.02, "percent_on_the_guest": 0}}}}, "HSE06": {"moments_and_shares": "Hirshfeld's and Voronoi's, in our DFT code", "nearest_atoms_of_the_replaced_atom_Å": {"Se": [2.51, 2.51, 2.51, 2.51, 2.52, 2.52]}, "by_charge": {"+1": {"nearest_atoms_Å": {"Se": [2.03, 2.07, 2.07, 2.09], "Mo": [3.19, 3.19]}, "guest_off_its_site_Å": 0.91, "largest_move_of_a_host_atom_Å": 0.92, "the_cell's_moment_μB": 0, "highest_filled_orbital": {"eV": -0.32, "percent_on_the_guest": 0}, "lowest_empty_orbital": {"eV": 0.29, "percent_on_the_guest": 2}}, "0": {"nearest_atoms_Å": {"Se": [2.02, 2.06, 2.06, 2.07], "Mo": [3.2, 3.2]}, "guest_off_its_site_Å": 0.92, "largest_move_of_a_host_atom_Å": 0.97, "the_cell's_moment_μB": 1, "moment_on_the_guest_μB": 0.01, "highest_filled_orbital": {"eV": -0.18, "percent_on_the_guest": 1}, "lowest_empty_orbital": {"eV": 0.65, "percent_on_the_guest": 2}}, "-1": {"nearest_atoms_Å": {"Se": [2.03, 2.05, 2.05, 2.05], "Mo": [3.21, 3.22]}, "guest_off_its_site_Å": 0.92, "largest_move_of_a_host_atom_Å": 1.03, "the_cell's_moment_μB": 0, "highest_filled_orbital": {"eV": 0.28, "percent_on_the_guest": 2}, "lowest_empty_orbital": {"eV": 1.12, "percent_on_the_guest": 1}}, "-2": {"nearest_atoms_Å": {"Se": [2.02, 2.06, 2.06, 2.07], "Mo": [3.18, 3.19]}, "guest_off_its_site_Å": 0.87, "largest_move_of_a_host_atom_Å": 0.91, "the_cell's_moment_μB": 1, "moment_on_the_guest_μB": 0.01, "highest_filled_orbital": {"eV": 0.68, "percent_on_the_guest": 1}, "lowest_empty_orbital": {"eV": 1.51, "percent_on_the_guest": 1}}, "-3": {"nearest_atoms_Å": {"Se": [2.02, 2.06, 2.06, 2.08], "Mo": [3.16, 3.17]}, "guest_off_its_site_Å": 0.83, "largest_move_of_a_host_atom_Å": 0.83, "the_cell's_moment_μB": 0, "highest_filled_orbital": {"eV": 1.05, "percent_on_the_guest": 1}, "lowest_empty_orbital": {"eV": 1.53, "percent_on_the_guest": 0}}}}, "DD-RSH-CAM": {"moments_and_shares": "Hirshfeld's and Voronoi's, in our DFT code", "nearest_atoms_of_the_replaced_atom_Å": {"Se": [2.51, 2.51, 2.52, 2.51, 2.52, 2.52]}, "by_charge": {"+1": {"nearest_atoms_Å": {"Se": [2.03, 2.07, 2.07, 2.09], "Mo": [3.19, 3.19]}, "guest_off_its_site_Å": 0.91, "largest_move_of_a_host_atom_Å": 0.93, "the_cell's_moment_μB": 0, "highest_filled_orbital": {"eV": -0.31, "percent_on_the_guest": 0}, "lowest_empty_orbital": {"eV": 0.32, "percent_on_the_guest": 2}}, "0": {"nearest_atoms_Å": {"Se": [2.03, 2.06, 2.07, 2.07], "Mo": [3.2, 3.2]}, "guest_off_its_site_Å": 0.92, "largest_move_of_a_host_atom_Å": 0.98, "the_cell's_moment_μB": 1, "moment_on_the_guest_μB": 0.01, "highest_filled_orbital": {"eV": -0.18, "percent_on_the_guest": 1}, "lowest_empty_orbital": {"eV": 0.65, "percent_on_the_guest": 2}}, "-1": {"nearest_atoms_Å": {"Se": [2.03, 2.05, 2.05, 2.05], "Mo": [3.22, 3.23]}, "guest_off_its_site_Å": 0.92, "largest_move_of_a_host_atom_Å": 1.03, "the_cell's_moment_μB": 0, "highest_filled_orbital": {"eV": 0.24, "percent_on_the_guest": 2}, "lowest_empty_orbital": {"eV": 1.12, "percent_on_the_guest": 1}}, "-2": {"nearest_atoms_Å": {"Se": [2.02, 2.06, 2.06, 2.07], "Mo": [3.19, 3.19]}, "guest_off_its_site_Å": 0.87, "largest_move_of_a_host_atom_Å": 0.91, "the_cell's_moment_μB": 1, "moment_on_the_guest_μB": 0.01, "highest_filled_orbital": {"eV": 0.67, "percent_on_the_guest": 2}, "lowest_empty_orbital": {"eV": 1.49, "percent_on_the_guest": 1}}, "-3": {"nearest_atoms_Å": {"Se": [2.02, 2.06, 2.06, 2.08], "Mo": [3.17, 3.17]}, "guest_off_its_site_Å": 0.84, "largest_move_of_a_host_atom_Å": 0.83, "the_cell's_moment_μB": 0, "highest_filled_orbital": {"eV": 0.93, "percent_on_the_guest": 1}, "lowest_empty_orbital": {"eV": 1.53, "percent_on_the_guest": 0}}}}}, "structure": {"host": {"relaxed_in": "r²SCAN+rVV10", "relaxed_by": "our DFT code", "cell": {"a": 3.305, "c": 13.093}, "sites": [["Mo", "2c", "1/3", "2/3", 0.25], ["Se", "4f", "1/3", "2/3", 0.6234]], "starting_structure": "a calculated one from the Materials Project"}, "defect_in_r²SCAN+rVV10": {"supercell_vectors_Å": [[9.916, 0.0, 0.0], [4.958, 8.588, 0.0], [0.0, 0.0, 13.093]], "the_16_nearest_atoms_from_the_guest_by_charge_Å": {"+1": [["Se", -1.54, -0.9, -1.0], ["Se", 1.79, -0.84, -0.6], ["Se", 0.17, 1.98, -0.61], ["Se", -0.81, -0.47, 1.89], ["Mo", -3.07, 0.2, 0.83], ["Mo", -1.36, -2.78, 0.82], ["Se", 1.98, -0.92, 2.63], ["Se", 0.19, 2.18, 2.65], ["Mo", 1.93, -2.83, 0.98], ["Mo", -1.48, 3.09, 0.99], ["Mo", 1.86, 3.02, 1.04], ["Mo", 3.56, 0.09, 1.04], ["Se", -3.09, 2.1, -0.75], ["Se", 0.28, -3.74, -0.76], ["Se", 0.26, 0.15, -4.02], ["Se", 3.49, 2.01, -0.61]], "0, not settled": [["Se", -1.53, -0.89, 1.0], ["Se", 0.15, 1.97, 0.62], ["Se", 1.78, -0.86, 0.61], ["Se", -0.8, -0.46, -1.87], ["Mo", -3.08, 0.19, -0.83], ["Mo", -1.38, -2.77, -0.83], ["Se", 1.97, -0.93, -2.63], ["Se", 0.18, 2.18, -2.64], ["Mo", -1.51, 3.06, -0.96], ["Mo", 1.89, -2.84, -0.96], ["Mo", 1.83, 3.03, -1.03], ["Mo", 3.55, 0.06, -1.03], ["Se", -3.13, 2.09, 0.75], ["Se", 0.25, -3.76, 0.75], ["Se", 0.24, 0.14, 4.01], ["Se", 3.44, 1.99, 0.62]], "-1, not settled": [["Se", -1.54, -0.9, 0.99], ["Se", 0.12, 1.96, 0.63], ["Se", 1.76, -0.89, 0.62], ["Se", -0.79, -0.46, -1.86], ["Mo", -3.09, 0.18, -0.85], ["Mo", -1.39, -2.78, -0.85], ["Se", 0.14, 2.15, -2.63], ["Se", 1.93, -0.95, -2.63], ["Mo", -1.55, 3.01, -0.95], ["Mo", 1.83, -2.86, -0.95], ["Mo", 1.78, 3.03, -1.02], ["Mo", 3.52, 0.02, -1.03], ["Se", -3.18, 2.07, 0.74], ["Se", 0.21, -3.79, 0.74], ["Se", 3.39, 1.95, 0.62], ["Se", 0.21, 0.11, 4.0]], "-2": [["Se", -1.5, -0.87, 1.05], ["Se", 0.18, 1.95, 0.65], ["Se", 1.78, -0.83, 0.65], ["Se", -0.83, -0.48, -1.85], ["Mo", -3.08, 0.18, -0.76], ["Mo", -1.39, -2.76, -0.76], ["Se", 1.99, -0.9, -2.57], ["Se", 0.22, 2.18, -2.58], ["Mo", -1.48, 3.05, -0.9], ["Mo", 1.9, -2.82, -0.89], ["Mo", 1.85, 3.07, -0.94], ["Mo", 3.59, 0.07, -0.93], ["Se", -3.1, 2.1, 0.81], ["Se", 0.27, -3.74, 0.81], ["Se", 3.46, 2.0, 0.71], ["Se", 0.25, 0.15, 4.07]]}}}, "notes": {"on all the methods": ["Charges from +1 to −3 were calculated, in a supercell of 54 atoms whose images lie 9.9 Å apart. There, at one mean-value k-point, away from Γ, VASP relaxed 84 defect structures with PBEsol, and then, with r²SCAN+rVV10, the best at each charge that the defect held. A relaxation stops, often at its first step in the second functional, once it is predicted to gain under 4 meV more in the first or 8 meV in the second (16 after its first step), and that gain is counted. One that runs out of steps may have up to 50 meV left. The size correction (after Kumagai and Oba) uses a static permittivity of 6.8 to 16.4 by axis. That correction takes the crystal as uniform, and served for the search's comparisons of sites, structures and spins in PBEsol and r²SCAN+rVV10, and for relaxation energies. For the formation energies and levels it was then replaced, in each functional and supercell, by a like correction for a Gaussian charge in a stack of dielectric slabs, one for each layer, with 0.6 Å of vacuum between them and the same overall permittivities. That includes a dipole across the nearest gap between layers, whose size was matched to the far atoms' potentials. None of the tests against measurements used the slabs. Of the structures in PBEsol, 60 began from random distortions, at charges of +1, 0, −1, −2 and −3. Where PBEsol left other forms near the best there, the lowest few were relaxed in r²SCAN+rVV10 too. That stage found no clearly lower state that is counted.", "With r²SCAN+rVV10, VASP also ran the states that are stable or nearly so in a larger supercell, of 114 atoms whose images lie 14.4 Å apart, but at a charge of +1, a filled level lies too near an empty one there to be sure that it holds its electrons. So they all keep the first cell's energies, of which that state's is less sure than usual.", "This B has no valence electron left to give once the defect's charge is −1, so at +1 the further holes are on the host's atoms.", "Only the nearest neighbours are listed, so longer bonds may be left out.", "Every value leaves out spin–orbit coupling, which in r²SCAN+rVV10 hardly changes the host's gap.", "The host was relaxed with its symmetry kept. On a coarser k-mesh that both codes took, VASP's gap with the supercell's PAW files differs from our DFT code's in HSE06 by −0.001 eV (−0.1%), and in DD-RSH-CAM by +0.014 eV (+1.0%).", "DD-RSH-CAM's share of exact exchange comes from the electronic permittivity in r²SCAN, and wasn't made self-consistent. Fitted to the screening in the random-phase approximation on r²SCAN's bands, its inverse range is 1.35 Å⁻¹.", "The search can still miss a lower structure. In 91 settled defects of a random sample, twelve further random starting structures at each charge that they held lowered the least energy at some Fermi level by over 0.1 eV in 11, in r²SCAN's first supercell. The median of those falls was 0.4 eV (17% of the gap), and the largest 1.9 eV. Counting unstable charges too, 27 of 424 states fell by over 0.1 eV. This record's values include no such further random structures.", "These energies are the first supercell's alone, at one k-point. ", "To scale any error here, 0.1 eV is 7.2% of this crystal's gap in HSE06. The tests and other runs of ours that the methods' notes cite mostly used earlier builds of the programs."], "on r²SCAN+rVV10": ["Aligned by the mean electrostatic potential, HSE06's valence-band top lies 0.24 eV below r²SCAN+rVV10's, and its conduction-band bottom 0.18 eV above r²SCAN+rVV10's, whose gap is 0.98 eV with the supercell's settings. Unless it is said below, a deep level stays put while those edges move, so its depth changes by that edge's shift.", "At a charge of −1, it has 4 Se at 2.04 to 2.07 Å, where Mo had 6 Se at 2.53 Å (of which 2 Se are now 3.40 Å away), and lies 0.9 Å off the site, and one Se atom has moved 1.0 Å towards the defect's site, and two Se have formed a bond of 2.87 Å. At a charge of 0, with one unpaired electron and 77% of the atoms' spin on four Mo, it has 4 Se at 2.04 to 2.09 Å, where Mo had 6 Se at 2.53 Å (of which 2 Se are now 3.42 Å away), and lies 0.9 Å off the site, and one Se atom has moved 1.0 Å towards the defect's site. At a charge of −2, with one unpaired electron and 52% of the atoms' spin on two Mo, it has 4 Se at 2.03 to 2.09 Å, where Mo had 6 Se at 2.53 Å (of which 2 Se are now 3.38 Å away), and lies 0.9 Å off the site, and one Se atom has moved 0.9 Å towards the defect's site. At a charge of +1, it has 4 Se at 2.04 to 2.11 Å, where Mo had 6 Se at 2.53 Å (of which 2 Se are now 3.43 Å away), and lies 0.9 Å off the site, and one Se atom has moved 0.9 Å towards the defect's site.", "At a charge of 0 the defect can capture an electron from the conduction-band bottom, which frees 0.85 eV. The atoms then move, by 1.1 amu^½ Å in mass-weighted distance, and give 0.04 eV to phonons, so the emission peaks at 0.81 eV. They relax too little within the cell for the phonons' energy to be told from noise, but by a classical estimate the band is 0.11 eV wide at half its height at 300 K. As it came, that energy is 22 meV, for a Huang–Rhys factor of 1.9, which is only for information. The two states' parabolas cross 3.9 eV up, which is the classical barrier to capture without light. Any error in HSE06's gap passes into these energies. With so little relaxation the barrier can't be told from noise either. In our tests of an earlier version of this method in GaN, emission peaks were 0.15 to 0.9 eV too low, or 4 to 26% of its gap. This capture's relaxation rests on one k-point in the first supercell, and has no usable check on more. ", "Each layer's mean position in its plane was held, since in a supercell one defect can make whole layers slide, as it couldn't in a large crystal. The spin isn't settled, since with three unpaired electrons the charge of 0 lies only about 0.11 eV higher than with one; and with two unpaired electrons the charge of −1 lies only about 0.06 eV higher than with none. No sure result came of the search for a distortion that traps a hole at a charge of −1, so a lower state at a charge of 0 may have been missed.", "The level (+1/0) lies inside r²SCAN's own valence band, and would leave the gap if it moved with that edge to HSE06's. The level (+1/0) lies so near the valence-band top that the charge +1 may not be stable.", "The chemical potentials rest on energies at 0 K in r²SCAN+rVV10, by our DFT code, of the elements, the host and any competing phases, each relaxed within its symmetry and searched for lower magnetic states in small cells. Those phases were picked from lists of known and predicted crystals by earlier calculations and learned potentials' estimates, so one may have been missed. Unmeasured cells that seem to be only the host with a little of the guest weren't counted.", "The formation energy depends only on the difference between the two chemical potentials, and other pairs may give the same.", "The potentials depend on a compound of which our lists have no measured structure. If it isn't really so stable, the defect would usually cost less."], "on HSE06": ["Our DFT code then relaxed the perfect cell and nine of the defect's structures in HSE06, on the same lattice but without dispersion forces. The perfect cell's atoms moved by up to 0.02 Å, which gained 0.16 eV, and the defect's structures were given the same moves beforehand. The valence-band top and the gap of 1.41 eV are HSE06's by our DFT code for the crystal's own cell, whose atoms were relaxed likewise, but on a k-mesh and with its symmetry kept. That widened the gap by 0.02 eV.", "At each structure's end our DFT code searched for a lower electronic state, with the net spin free. The atoms were held in that search, so it can miss a state that is lower only once they have moved. At a charge of +1 the state that counts is that search's, with opposed moments and no net spin, and lies 0.13 eV below the state with no net spin from which the search began, which is part of its gain on relaxing.", "At a charge of −1 the defect was also relaxed from the structure and spin that it has in DD-RSH-CAM, which gave no clearly lower state that it holds tightly. At a charge of −3 the defect was also relaxed from the structure and spin that it has in DD-RSH-CAM, which gave no clearly lower state that it holds tightly.", "As the Fermi level rises through the gap, the defect's charge goes from +1 to 0, then −1, then −2, then −3. (+1/0) lies 0.08 eV above the valence-band top and 1.33 eV below the conduction-band bottom. (0/−1) lies 0.44 eV above the valence-band top and 0.98 eV below the conduction-band bottom. (−1/−2) lies 0.88 eV above the valence-band top and 0.53 eV below the conduction-band bottom. (−2/−3) lies 1.40 eV above the valence-band top and 0.02 eV below the conduction-band bottom.", "Counting from the valence-band top, the study from r²SCAN+rVV10's energies, in HSE06's gap of 1.39 eV on r²SCAN's structure, has (+1/0) at 0.10 eV; (0/−1) at 0.54 eV; (−1/−2) at 0.99 eV.", "At a charge of −1, it has 4 Se at 2.03 to 2.05 Å, where Mo had 6 Se at 2.51 Å (of which 2 Se are now 3.38 Å away), and lies 0.9 Å off the site, and one Se atom has moved 1.0 Å towards the defect's site, and two Se have formed a bond of 2.87 Å. At a charge of 0, with one unpaired electron and 80% of the atoms' spin on four Mo, it has 4 Se at 2.02 to 2.07 Å, where Mo had 6 Se at 2.51 Å (of which 2 Se are now 3.38 to 3.41 Å away), and lies 0.9 Å off the site, and one Se atom has moved 1.0 Å towards the defect's site. At a charge of −2, with one unpaired electron and 79% of the atoms' spin on six Mo, it has 4 Se at 2.02 to 2.07 Å, where Mo had 6 Se at 2.51 Å (of which 2 Se are now 3.37 Å away), and lies 0.9 Å off the site, and one Se atom has moved 0.9 Å towards the defect's site. At a charge of +1, it has 4 Se at 2.03 to 2.09 Å, where Mo had 6 Se at 2.51 Å (of which 2 Se are now 3.42 Å away), and lies 0.9 Å off the site, and one Se atom has moved 0.9 Å towards the defect's site. At a charge of −3, it has 4 Se at 2.02 to 2.08 Å, where Mo had 6 Se at 2.51 Å (of which 2 Se are now 3.36 Å away), and lies 0.8 Å off the site, and one Se atom has moved 0.8 Å towards the defect's site.", "The defect's own relaxation in HSE06 gained 0.14 eV at +1, 0.02 eV at 0, 0.01 eV at −1, 0.01 eV at −2 and 0.01 eV at −3.", "At a charge of 0 the defect can capture an electron from the conduction-band bottom, which frees 0.98 eV. The atoms then move, by 1.2 amu^½ Å in mass-weighted distance, and give 0.05 eV to phonons, so the emission peaks at 0.92 eV. They relax too little within the cell for the phonons' energy to be told from noise, but by a classical estimate the band is 0.12 eV wide at half its height at 300 K. As it came, that energy is 24 meV, for a Huang–Rhys factor of 2.2, which is only for information. The two states' parabolas cross 3.9 eV up, which is the classical barrier to capture without light. Any error in HSE06's gap passes into these energies. With so little relaxation the barrier can't be told from noise either. This hybrid's light, as it's calculated here, wasn't checked against measurement. This capture's relaxation rests on one k-point in the first supercell, and has no usable check on more. ", "Each layer's mean position in its plane was held, since in a supercell one defect can make whole layers slide, as it couldn't in a large crystal. That near the conduction-band bottom, and at so high a charge, (−2/−3) may not lie in the gap at all, given the error of the correction for the cell's size. No sure result came of the search for a distortion that traps a hole at a charge of −1, so a lower state at a charge of 0 may have been missed.", "The level (+1/0) lies so near the valence-band top that the charge +1 may not be stable."], "on DD-RSH-CAM": ["Our DFT code then relaxed the perfect cell and nine of the defect's structures in DD-RSH-CAM, on the same lattice but without dispersion forces. The perfect cell's atoms moved by up to 0.02 Å, which gained 0.15 eV, and the defect's structures were given the same moves beforehand. The valence-band top and the gap of 1.38 eV are DD-RSH-CAM's by our DFT code for the crystal's own cell, whose atoms were relaxed likewise, but on a k-mesh and with its symmetry kept. That widened the gap by 0.02 eV. DD-RSH-CAM's share of exact exchange falls from 100% at short range to 8% at long range, which is the inverse of the crystal's electronic permittivity, and is half way between at 0.4 Å. Where a band edge is made of d levels whose shell isn't full, DD-RSH-CAM's gap can be far too wide: by 1 to 3 eV in the monoxides from MnO to NiO (Liu et al., 2020, J. Phys.: Condens. Matter 32, 015502). In our tests it is 0.7 eV too wide in TiO₂, whose shell is empty, and in LiCoO₂, whose cobalt has no moment, it is 6.5 eV where HSE06 gives 4.2.", "At each structure's end our DFT code searched for a lower electronic state, with the net spin free. The atoms were held in that search, so it can miss a state that is lower only once they have moved. At a charge of +1 the state that counts is that search's, with opposed moments and no net spin, and lies 0.12 eV below the state with no net spin from which the search began, which is part of its gain on relaxing. At a charge of −1 the state that counts is that search's, with opposed moments and no net spin, and lies 0.04 eV below the state with no net spin from which the search began, which is part of its gain on relaxing. At a charge of −3 the state that counts is that search's, with opposed moments and no net spin, and lies 0.05 eV below the state with no net spin from which the search began, which is part of its gain on relaxing.", "At a charge of −1 the defect was also relaxed from the structure and spin that it has in HSE06, which gave no clearly lower state that it holds tightly. At a charge of −3 the defect was also relaxed from the structure and spin that it has in HSE06, which gave no clearly lower state that it holds tightly.", "As the Fermi level rises through the gap, the defect's charge goes from +1 to 0, then −1, then −2, then −3. (+1/0) lies 0.09 eV above the valence-band top and 1.30 eV below the conduction-band bottom. (0/−1) lies 0.43 eV above the valence-band top and 0.95 eV below the conduction-band bottom. (−1/−2) lies 0.89 eV above the valence-band top and 0.49 eV below the conduction-band bottom. (−2/−3) lies 1.36 eV above the valence-band top and 0.02 eV below the conduction-band bottom.", "Counting from the valence-band top, the study from r²SCAN+rVV10's energies, in HSE06's gap of 1.4 eV, has (+1/0) at 0.10 eV; (0/−1) at 0.54 eV; (−1/−2) at 0.99 eV. That puts (+1/0) 1.29 eV, (0/−1) 0.85 eV and (−1/−2) 0.40 eV below HSE06's conduction-band bottom.", "At a charge of −1, it has 4 Se at 2.05 Å, where Mo had 6 Se at 2.51 Å (of which 2 Se are now 3.38 Å away), and lies 0.9 Å off the site, and one Se atom has moved 1.0 Å towards the defect's site, and two Se have formed a bond of 2.88 Å. At a charge of 0, with one unpaired electron and 79% of the atoms' spin on four Mo, it has 4 Se at 2.03 to 2.07 Å, where Mo had 6 Se at 2.51 Å (of which 2 Se are now 3.41 Å away), and lies 0.9 Å off the site, and one Se atom has moved 1.0 Å towards the defect's site. At a charge of −2, with one unpaired electron and 81% of the atoms' spin on six Mo, it has 4 Se at 2.02 to 2.07 Å, where Mo had 6 Se at 2.51 Å (of which 2 Se are now 3.37 Å away), and lies 0.9 Å off the site, and one Se atom has moved 0.9 Å towards the defect's site. At a charge of +1, it has 4 Se at 2.03 to 2.09 Å, where Mo had 6 Se at 2.51 Å (of which 2 Se are now 3.42 Å away), and lies 0.9 Å off the site, and one Se atom has moved 0.9 Å towards the defect's site. At a charge of −3, it has 4 Se at 2.02 to 2.08 Å, where Mo had 6 Se at 2.51 Å (of which 2 Se are now 3.37 Å away), and lies 0.8 Å off the site, and one Se atom has moved 0.8 Å towards the defect's site.", "The defect's own relaxation in DD-RSH-CAM gained 0.12 eV at +1, 0.02 eV at 0, 0.05 eV at −1, 0.01 eV at −2 and 0.05 eV at −3.", "At a charge of 0 the defect can capture an electron from the conduction-band bottom, which frees 0.95 eV. The atoms then move, by 1.0 amu^½ Å in mass-weighted distance, and give 0.03 eV to phonons, so the emission peaks at 0.92 eV. They relax too little within the cell for the phonons' energy to be told from noise, but by a classical estimate the band is 0.09 eV wide at half its height at 300 K. As it came, that energy is 29 meV, for a Huang–Rhys factor of 1.0, which is only for information. The two states' parabolas cross 7.6 eV up, which is the classical barrier to capture without light. Any error in DD-RSH-CAM's gap passes into these energies. With so little relaxation the barrier can't be told from noise either. This hybrid's light, as it's calculated here, wasn't checked against measurement. This capture's relaxation rests on one k-point in the first supercell, and has no usable check on more. ", "Each layer's mean position in its plane was held, since in a supercell one defect can make whole layers slide, as it couldn't in a large crystal. That near the conduction-band bottom, and at so high a charge, (−2/−3) may not lie in the gap at all, given the error of the correction for the cell's size. No sure result came of the search for a distortion that traps a hole at a charge of −1, so a lower state at a charge of 0 may have been missed.", "The level (+1/0) lies so near the valence-band top that the charge +1 may not be stable."]}, "run_times": ["HSE06 single point, with a search for lower states, in our DFT code, 2 runs (54 atoms): 144 to 384 s each on 8 vCPUs (AMD EPYC).", "HSE06 relaxation, with a search for lower states, in our DFT code, 10 runs (54 atoms): 433 to 8,204 s each on 8 vCPUs (AMD EPYC, Intel Xeon).", "HSE06 band edges of the host in our DFT code (6 atoms): 7 s on 16 vCPUs (AMD EPYC).", "HSE06 relaxation of the host's own cell in our DFT code (6 atoms): 10 s on 8 vCPUs (AMD EPYC).", "HSE06 band edges of the host in our DFT code (6 atoms): 25 s on 8 vCPUs (Intel Xeon).", "DD-RSH-CAM single point, with a search for lower states, in our DFT code, 2 runs (54 atoms): 710 to 970 s each on 8 vCPUs (Intel Xeon).", "DD-RSH-CAM relaxation, with a search for lower states, in our DFT code, 10 runs (54 atoms): 347 to 6,762 s each on 8 vCPUs (AMD EPYC, Intel Xeon).", "DD-RSH-CAM band edges of the host in our DFT code (6 atoms): 7 s on 16 vCPUs (AMD EPYC).", "DD-RSH-CAM relaxation of the host's own cell in our DFT code (6 atoms): 13 s on 8 vCPUs (AMD EPYC).", "DD-RSH-CAM band edges of the host in our DFT code (6 atoms): 30 s on 8 vCPUs (Intel Xeon).", "HSE06 single point of a reference in our DFT code, 2 runs (1 to 12 atoms): 11 to 18 s each on 8 vCPUs (AMD EPYC).", "r²SCAN+rVV10 single point, with a search for lower states, in our DFT code, 5 runs (54 atoms): 136 to 333 s each on 8 vCPUs (AMD EPYC, Intel Xeon).", "r²SCAN+rVV10 single point of a reference in our DFT code, 2 runs (1 to 12 atoms): 3 to 4 s each on 8 vCPUs (AMD EPYC).", "G₀W₀ of the host in our DFT code (6 atoms): 16 s on 16 vCPUs (AMD EPYC).", "G₀W₀ of a doped supercell in our DFT code (54 atoms): 83 s on 16 vCPUs (AMD EPYC)."]}